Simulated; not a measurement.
{"formula": "La11Ni4Ge6", "space_group": "C2/m", "property": "orbital make-up of the electronic states", "method": {"name": "r²SCAN, with Löwdin's projections of the states", "program": "our DFT code", "known_error": "In our tests on 61 crystals, our DFT code and VASP agreed within 0.05 eV on a centre and 1 point on a share nine times in ten, but another choice of orbitals often changes a share by 10 to 60% of itself, and typically moves a centre by 0.1 eV, or by 0.3 for an early metal's d and 0.7 for a metal's p."}, "notes": ["Our DFT code projects the states on free atoms' orbitals, made orthogonal by Löwdin's method, and our own script averages over energy, so counts and shares are approximate.", "A shell's centre is the mean energy of the middle 80% of its filled states, over all its element's atoms, and its marks are the means around their 10% and 90% points. Its count includes its share of the bonds, so a formally empty shell has one too.", "Energies are from the Fermi level, and states are counted down to −12 eV, or −17 for La 5d, Ge 4s and Ge 4p. A shell may have gaps between its marks, so its centre is a mean and needn't be a level. Weight in a distant band can pull a mark far out, and the centre too.", "Densities of states are of both spins, and are converged to about 5%, except beside narrow peaks and in dips. Those at the Fermi level are averaged over about 0.1 eV, so beside a steep edge they take in its tail.", "The rest of the states lies in shells that aren't named, such as most elements' outer s, or in no orbital, as between the atoms. Most metals' empty p shells aren't projected on, so their neighbours' counts and shares take in part of that weight.", "The d shell of La is wide enough to take in part of the neighbours' states, so its weight in the filled states and at the Fermi level can be too high.", "The f shell of La is empty in the free atom, so its count is mixed in from other states, and its weight in the filled states and at the Fermi level depends much on the projection."], "values": {"filled_shells": {"La 5d": {"electrons_per_atom": 2.1, "centre_eV": -1.77, "lower_mark_eV": -5.5, "upper_mark_eV": -0.4}, "La 4f": {"electrons_per_atom": 0.2, "centre_eV": -1.32, "lower_mark_eV": -3.4, "upper_mark_eV": -0.3}, "Ni 3d": {"electrons_per_atom": 8.8, "centre_eV": -1.81, "lower_mark_eV": -2.6, "upper_mark_eV": -0.8}, "Ge 4s": {"electrons_per_atom": 1.4, "centre_eV": -7.9, "lower_mark_eV": -8.3, "upper_mark_eV": -6.6}, "Ge 4p": {"electrons_per_atom": 3.1, "centre_eV": -1.68, "lower_mark_eV": -3.1, "upper_mark_eV": -0.6}}, "states_at_the_fermi_level_per_eV_per_atom": 0.52, "mean_states_per_eV_per_atom_in_ranges_from_the_fermi_level": {"−1.5 to 0 eV": 1.05, "−0.3 to 0 eV": 0.58, "0 to 0.3 eV": 0.66, "0 to 1.5 eV": 0.87}, "shares_at_the_fermi_level_percent": {"La 5d": 64, "Ni 3d": 10, "Ge 4p": 10, "La 4f": 5, "the rest": 10}, "states_at_the_fermi_level_per_eV_per_atom_of_its_element": {"La 5d": 0.64, "La 4f": 0.052, "Ni 3d": 0.27, "Ge 4s": 0.007, "Ge 4p": 0.18}}, "structure": {"cell": {"a": 18.579, "b": 4.392, "c": 14.144, "beta": 105.93}, "sites": [["La", "2a", 0, 0, 0], ["La", "4i", 0.0948, 0, 0.284], ["La", "4i", 0.1448, 0, 0.8518], ["La", "4i", 0.2134, 0, 0.5992], ["La", "4i", 0.3367, 0, 0.9091], ["La", "4i", 0.4539, 0, 0.3774], ["Ni", "4i", 0.0595, 0, 0.475], ["Ni", "4i", 0.2468, 0, 0.05], ["Ge", "4i", 0.261, 0, 0.2339], ["Ge", "4i", 0.3714, 0, 0.5494], ["Ge", "4i", 0.486, 0, 0.1514]], "relaxed_in": "r²SCAN", "starting_structure": "a measured one from the Crystallography Open Database"}, "ground_state": {"method": "r²SCAN", "program": "our DFT code", "energy_above_hull_meV_per_atom": 0, "magnetic_order": "none"}, "notes_on_the_results": {"notes": ["Within 1.5 eV of the Fermi level the density of states, per eV and atom and averaged over about 0.1 eV, is highest (1.46) at −1.10 eV. It stays above half of that from −2.78 to −0.33 eV. Within 1.5 eV of the Fermi level it is lowest (0.48) at −0.05 eV."]}, "run_times": {"this_property": ["Our DFT code, r²SCAN single point with density of states (21 atoms, 192 k-points, 1,280-point k-mesh for the density of states): 5.0 min on 16 vCPUs (AMD EPYC)."]}}